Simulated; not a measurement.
{"material": "amorphous SiO₂/largely crystalline HfO₂ with an oxide layer of 75% Ga and 25% Ba", "family": "dipole layers between amorphous silica and largely crystalline hafnia", "design": {"dopant": "Ga", "codopant": "Ba", "share": 25}, "added_cations_1e14_per_cm2": {"Ba": 1.81, "Ga": 5.44}, "method": "Learned potentials made this structure. NEP89 quenched the two films, and PET-MAD relaxed them, and then, with every mass set to 25 u, melted the middle of the stack at 5000 K, held it at 3200 K for 4.5 ps, cooled it to 1400 K in 9 ps and then to 100 K, and relaxed it. r²SCAN at 500 eV (PAW, Γ point, dipole correction) then relaxed it for up to 12 steps, towards 0.12 eV/Å. Atoms tagged 0 stayed where the potentials put them, and those tagged 2 moved as one body. The undoped stacks' and crystalline oxides' values were calculated beforehand in the DFT code, with the same PAW files. A threshold shift is the vacuum step of a blank, which is the same stack with a layer of HfO₂, less this stack's.", "check_against_measurements": "This method missed its check: for six elements, differences between mean shifts were 0.32 V off, where 0.25 was allowed and predicting no change gives 0.44. That supports a large change's direction, and not its size. The other quantities are unchecked. No measured shift was compared for Ba. No measured shift was compared for Ga.", "limits": "There is no silicon channel, gate metal or fixed charge, and the layer was put at the interface by hand. The potentials have no explicit long-range electrostatics. PET-MAD's energies favour large dipoles more than r²SCAN's do, so it probably exaggerates differences between layers. The slab's free faces can set its gap. The melt's height is fixed by an assumed volume for each oxide, which the added thickness mostly repeats.", "note": "This is one small glass. Its step scatters from glass to glass by 0.6 to 1.2 V, depending on the layer, so only the mean of many is a prediction. A state's shares are as the DFT code divides it among the atoms, and another division would give other shares.", "zero_of_the_shifts": "The blank only adds HfO₂ to HfO₂, which should shift nothing, yet its vacuum step lies 0.26 ± 0.05 V from that of the stack with no layer, for an unknown cause. So the zero of these shifts is unsure by about that much, and those from the blank were mostly more negative than the measured ones.", "threshold_shift_of_all_cells_V": {"mean": -0.39, "standard_error": 0.079, "cells": 128, "mean_from_the_stack_with_no_layer": -0.126}, "r2SCAN": {"vacuum_step_hafnia_less_silica_eV": -1.313, "slab_gap_eV": 3.806, "highest_filled_state_shares": {"O": 0.94, "Si": 0.0, "Hf": 0.03, "Ga": 0.02, "Ba": 0.0}, "lowest_empty_state_shares": {"O": 0.55, "Si": 0.02, "Hf": 0.12, "Ga": 0.28, "Ba": 0.03}, "threshold_shift_V": -0.331, "largest_force_left_eV_per_angstrom": 0.561, "dopants": {"Ba": {"effective_coordination_number": 5.14, "oxygen_bond_angstrom": 2.647, "share_of_its_oxygens_on_Si": 0.64, "share_of_its_oxygens_on_Hf": 0.27}, "Ga": {"effective_coordination_number": 4.16, "oxygen_bond_angstrom": 1.873, "share_of_its_oxygens_on_Si": 0.35, "share_of_its_oxygens_on_Hf": 0.65}}, "Si_O_Si_bridges": 43, "oxygens_on_one_Si": 11, "O_O_bonds": 0}, "structure_from_the_learned_potentials": {"cell_angstrom": [10.5, 10.5, 28.0], "elements": "O Si Si O O Si Si O O Si O O Si O O O O O Si O O O O O O O O O Si O O Si O O O Si Si O O O Si O O O Si O O Si O O Si Si Si O Si O O O O Si O O Si Si Si O Si Si O O O O O O Hf O Hf Hf O O O O Hf Hf O Hf O O O O O O Hf Hf O O Hf Hf O O Hf O O Hf Hf O O O O Hf Hf O O Hf O O Hf O O O O O Hf O O Hf O Hf O Hf O O O O Hf O O O Hf O O O O Hf O O Ga Ga Ba O O O O O Ga Ga O Ba O O Ga Ga O", "tags": "0111010000010110100011110101010100000000111101111010001110010101110110011122112221212211122212112211221222211112112111221212121112222212112211211111111111111111111", "positions_angstrom": [[0.079, 10.281, 7.409], [3.93, 4.54, 12.656], [7.178, 5.438, 10.856], [0.65, 3.475, 9.553], [1.404, 2.57, 7.206], [7.048, 3.472, 8.772], [5.028, 10.358, 6.774], [2.867, 2.865, 5.095], [10.083, 4.404, 7.429], [9.795, 4.608, 5.818], [2.537, 8.238, 8.178], [7.241, 5.007, 9.262], [1.362, 2.436, 5.584], [9.948, 1.211, 16.952], [4.263, 0.281, 10.706], [9.0, 10.304, 5.25], [9.103, 8.116, 11.379], [5.268, 10.115, 8.353], [1.043, 3.939, 8.005], [8.203, 4.44, 5.466], [8.599, 9.372, 9.192], [6.211, 6.716, 10.762], [9.435, 2.538, 11.523], [0.67, 9.103, 9.948], [4.459, 1.349, 6.47], [8.636, 0.07, 11.666], [0.972, 0.906, 5.194], [4.286, 8.195, 10.153], [0.024, 10.211, 5.772], [0.956, 8.999, 12.469], [4.045, 9.175, 6.241], [5.687, 2.85, 11.165], [6.815, 3.069, 7.25], [0.403, 8.743, 5.251], [2.076, 5.134, 7.61], [9.358, 0.05, 8.462], [3.682, 5.298, 7.832], [0.218, 3.483, 5.057], [10.279, 6.094, 5.368], [7.656, 1.917, 5.131], [4.613, 6.654, 10.505], [0.952, 6.832, 10.159], [6.37, 4.248, 11.618], [5.799, 2.773, 9.559], [0.621, 7.326, 5.991], [4.096, 5.559, 9.38], [4.224, 3.081, 11.863], [5.091, 9.659, 9.959], [6.559, 9.362, 10.67], [2.228, 7.192, 5.78], [0.634, 1.152, 15.756], [4.264, 2.882, 5.941], [7.805, 0.562, 5.995], [8.265, 0.832, 7.54], [8.251, 1.546, 12.156], [8.303, 1.812, 13.723], [8.459, 2.874, 9.202], [6.435, 10.212, 5.991], [4.238, 3.925, 7.199], [0.303, 7.872, 11.378], [4.31, 6.599, 7.079], [8.451, 5.637, 11.759], [3.308, 7.849, 6.789], [9.823, 2.582, 9.938], [1.088, 7.909, 8.896], [10.141, 1.056, 9.504], [7.058, 3.302, 5.679], [8.168, 9.298, 10.759], [4.024, 5.969, 11.869], [5.545, 3.432, 5.062], [0.199, 7.421, 7.575], [6.648, 1.724, 11.822], [9.803, 7.197, 19.389], [8.162, 3.168, 15.891], [4.155, 3.624, 21.417], [0.273, 3.626, 22.892], [5.73, 8.668, 18.888], [2.823, 7.192, 16.739], [5.57, 5.379, 20.934], [3.04, 5.374, 21.129], [2.714, 0.122, 22.94], [6.81, 7.117, 18.136], [6.818, 1.873, 22.518], [0.031, 5.379, 18.808], [8.292, 5.374, 21.13], [6.819, 8.872, 22.518], [2.011, 4.677, 15.85], [1.923, 8.961, 17.34], [4.849, 4.55, 14.019], [7.964, 7.122, 22.941], [5.524, 3.627, 22.889], [5.567, 1.876, 20.932], [2.956, 3.71, 17.334], [1.57, 8.871, 22.519], [1.794, 7.284, 14.971], [9.6, 3.522, 19.246], [1.569, 5.372, 22.52], [4.156, 7.124, 21.419], [7.104, 10.083, 19.059], [6.859, 3.789, 18.795], [1.569, 1.873, 22.518], [0.273, 0.126, 22.891], [6.19, 4.959, 16.652], [9.406, 3.624, 21.418], [9.405, 7.125, 21.418], [0.272, 7.128, 22.894], [0.318, 1.877, 20.934], [0.439, 2.284, 14.647], [9.65, 0.114, 19.224], [8.306, 7.357, 16.406], [5.495, 5.441, 18.671], [3.042, 8.873, 21.13], [0.288, 6.671, 12.648], [1.238, 5.436, 14.161], [7.964, 0.122, 22.94], [1.692, 0.286, 18.965], [8.231, 0.006, 17.558], [4.334, 3.682, 19.232], [2.714, 7.12, 22.942], [3.041, 1.875, 21.128], [1.477, 3.664, 18.599], [8.291, 8.874, 21.129], [3.245, 0.11, 17.481], [2.715, 3.623, 22.943], [3.87, 5.527, 17.425], [9.405, 0.124, 21.416], [4.49, 0.185, 19.135], [5.672, 2.041, 18.791], [4.346, 8.699, 17.395], [4.154, 0.124, 21.417], [5.522, 0.128, 22.89], [0.32, 5.378, 20.935], [8.291, 1.875, 21.128], [5.522, 7.127, 22.893], [0.422, 8.888, 18.75], [0.319, 8.877, 20.934], [1.41, 6.588, 18.031], [4.263, 2.114, 17.279], [6.82, 5.372, 22.519], [5.57, 8.877, 20.935], [4.488, 7.094, 19.41], [9.092, 5.617, 17.292], [7.965, 3.622, 22.942], [0.418, 1.843, 18.779], [1.884, 1.643, 16.74], [2.368, 4.385, 13.0], [5.734, 5.803, 15.051], [7.845, 4.197, 17.278], [5.89, 2.096, 14.958], [0.825, 10.206, 15.121], [7.078, 9.135, 16.28], [4.342, 10.497, 15.583], [9.476, 8.789, 17.297], [9.827, 4.827, 14.164], [8.955, 6.367, 13.36], [5.287, 8.965, 15.74], [6.88, 1.451, 17.312], [1.95, 0.619, 11.258], [7.42, 6.476, 14.67], [9.516, 7.72, 14.731], [9.334, 3.108, 14.558], [0.604, 8.61, 14.254], [4.657, 7.291, 15.278]]}, "structure_after_r2SCAN": {"cell_angstrom": [10.5, 10.5, 28.0], "elements": "O Si Si O O Si Si O O Si O O Si O O O O O Si O O O O O O O O O Si O O Si O O O Si Si O O O Si O O O Si O O Si O O Si Si Si O Si O O O O Si O O Si Si Si O Si Si O O O O O O Hf O Hf Hf O O O O Hf Hf O Hf O O O O O O Hf Hf O O Hf Hf O O Hf O O Hf Hf O O O O Hf Hf O O Hf O O Hf O O O O O Hf O O Hf O Hf O Hf O O O O Hf O O O Hf O O O O Hf O O Ga Ga Ba O O O O O Ga Ga O Ba O O Ga Ga O", "tags": "0111010000010110100011110101010100000000111101111010001110010101110110011122112221212211122212112211221222211112112111221212121112222212112211211111111111111111111", "positions_angstrom": [[0.079, 10.281, 7.409], [3.863, 4.503, 12.628], [7.135, 5.432, 10.724], [0.648, 3.479, 9.551], [1.404, 2.57, 7.206], [7.016, 3.466, 8.757], [5.028, 10.358, 6.774], [2.867, 2.865, 5.095], [10.083, 4.404, 7.429], [9.795, 4.608, 5.818], [2.537, 8.238, 8.178], [7.092, 5.03, 9.131], [1.362, 2.436, 5.584], [9.786, 1.274, 16.514], [4.286, 0.279, 10.733], [9.0, 10.304, 5.25], [9.079, 8.073, 11.339], [5.268, 10.115, 8.353], [1.043, 3.939, 8.005], [8.203, 4.44, 5.466], [8.586, 9.338, 9.132], [6.154, 6.698, 10.76], [9.445, 2.505, 11.537], [0.62, 9.074, 9.892], [4.459, 1.349, 6.47], [8.629, 0.022, 11.577], [0.972, 0.906, 5.194], [4.244, 8.194, 10.162], [0.024, 10.211, 5.772], [0.946, 8.957, 12.355], [4.045, 9.175, 6.241], [5.691, 2.83, 11.128], [6.815, 3.069, 7.25], [0.403, 8.743, 5.251], [2.076, 5.134, 7.61], [9.358, 0.05, 8.462], [3.682, 5.298, 7.832], [0.218, 3.483, 5.057], [10.279, 6.094, 5.368], [7.656, 1.917, 5.131], [4.557, 6.647, 10.51], [1.005, 6.812, 10.096], [6.384, 4.233, 11.54], [5.792, 2.712, 9.529], [0.621, 7.326, 5.991], [4.066, 5.551, 9.383], [4.229, 3.061, 11.826], [5.07, 9.648, 9.953], [6.543, 9.314, 10.639], [2.228, 7.192, 5.78], [0.507, 1.325, 15.382], [4.264, 2.882, 5.941], [7.805, 0.562, 5.995], [8.265, 0.832, 7.54], [8.279, 1.476, 12.126], [8.378, 1.595, 13.711], [8.44, 2.951, 9.258], [6.435, 10.212, 5.991], [4.238, 3.925, 7.199], [0.312, 7.84, 11.284], [4.31, 6.599, 7.079], [8.499, 5.612, 11.469], [3.308, 7.849, 6.789], [9.813, 2.605, 9.948], [1.097, 7.895, 8.861], [10.106, 1.076, 9.498], [7.058, 3.302, 5.679], [8.146, 9.249, 10.69], [3.962, 5.938, 11.86], [5.545, 3.432, 5.062], [0.199, 7.421, 7.575], [6.678, 1.735, 11.816], [9.68, 7.138, 18.933], [7.788, 3.466, 15.477], [4.003, 3.626, 20.943], [0.121, 3.628, 22.417], [5.615, 8.747, 18.444], [2.748, 7.088, 16.37], [5.418, 5.381, 20.46], [2.889, 5.376, 20.655], [2.563, 0.124, 22.465], [6.871, 7.256, 18.141], [6.667, 1.875, 22.043], [0.099, 5.414, 18.341], [8.14, 5.376, 20.655], [6.668, 8.874, 22.043], [1.785, 5.036, 15.914], [1.763, 8.976, 16.691], [4.814, 4.482, 13.964], [7.812, 7.124, 22.467], [5.372, 3.629, 22.415], [5.416, 1.878, 20.458], [2.968, 3.701, 17.113], [1.418, 8.873, 22.044], [1.693, 7.278, 14.661], [9.416, 3.576, 18.608], [1.417, 5.374, 22.045], [4.004, 7.126, 20.944], [6.832, 10.372, 18.687], [6.665, 3.743, 18.32], [1.417, 1.875, 22.043], [0.122, 0.128, 22.416], [6.573, 5.611, 16.411], [9.255, 3.626, 20.943], [9.254, 7.127, 20.943], [0.121, 7.13, 22.419], [0.167, 1.879, 20.459], [0.358, 2.622, 14.464], [9.462, 0.215, 18.8], [8.121, 7.265, 16.09], [5.524, 5.53, 18.288], [2.89, 8.875, 20.655], [0.272, 6.609, 12.47], [1.062, 5.415, 14.006], [7.813, 0.124, 22.466], [1.512, 0.166, 18.497], [8.133, 0.007, 17.204], [4.194, 3.684, 18.798], [2.562, 7.122, 22.468], [2.889, 1.877, 20.654], [1.421, 3.638, 18.325], [8.139, 8.876, 20.655], [3.082, 0.06, 17.011], [2.563, 3.625, 22.468], [4.002, 5.444, 16.934], [9.253, 0.126, 20.942], [4.266, 0.186, 18.682], [5.635, 1.898, 18.306], [4.196, 8.681, 16.993], [4.003, 0.126, 20.942], [5.371, 0.13, 22.416], [0.168, 5.38, 20.46], [8.14, 1.877, 20.653], [5.371, 7.129, 22.418], [0.396, 8.749, 18.268], [0.168, 8.879, 20.459], [1.488, 6.892, 17.997], [4.198, 2.084, 16.823], [6.668, 5.374, 22.044], [5.418, 8.879, 20.46], [4.368, 7.117, 18.931], [9.2, 5.636, 16.854], [7.813, 3.624, 22.467], [0.328, 1.8, 18.343], [1.738, 1.713, 16.439], [2.325, 4.302, 13.022], [5.736, 5.86, 14.747], [8.015, 4.145, 17.128], [5.749, 1.978, 14.548], [0.736, 10.464, 14.596], [6.839, 9.056, 16.1], [4.158, 10.447, 15.13], [9.334, 8.786, 16.952], [9.635, 4.909, 13.932], [8.88, 6.465, 13.06], [5.113, 8.928, 15.326], [6.835, 1.439, 16.769], [1.913, 0.558, 11.277], [7.309, 6.659, 14.179], [9.431, 7.783, 14.493], [9.129, 3.208, 14.344], [0.53, 8.683, 14.14], [4.526, 7.26, 14.877]]}, "run_times": ["melt and quench of 2 cells with the learned potential PET-MAD, 64 runs (163 atoms): 2,168 to 7,586 s each on 4 vCPUs (AMD EPYC, Intel Xeon).", "r²SCAN relaxation, 128 runs (163 atoms): 116 to 710 s each on 16 vCPUs (AMD EPYC, Intel Xeon).", "HSE06 single point, 4 runs (163 atoms): 454 to 679 s each on 16 vCPUs (AMD EPYC)."]}